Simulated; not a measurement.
{"formula": "Y4Mg3Ni2", "space_group": "P2/m", "property": "plasma frequency and Fermi velocity", "method": {"name": "r²SCAN", "program": "The DFT code and BoltzTraP2 26.3.1", "known_error": "In our tests on 28 metals, its plasma frequencies missed the measured ones by 13% in the median and were mostly too high, most of all in the magnets Fe and FeSn, at 1.7 and 2.6 times the measured."}, "notes": ["BoltzTraP2 interpolated the bands from 1960 irreducible k-points. The sums over the Fermi surface are at 300 K, without spin–orbit coupling. The plasma frequency is Drude's, unscreened. All electrons are taken to have one mean free path λ, which isn't calculated. Correlations that make electrons heavier are left out."], "structure": {"cell": {"a": 7.494, "b": 3.622, "c": 8.4, "beta": 108.3}, "sites": [["Y", "2m", 0.0907, 0, 0.7228], ["Y", "2m", 0.3934, 0, 0.1735], ["Mg", "1b", 0, 0.5, 0], ["Mg", "2n", 0.2954, 0.5, 0.5011], ["Ni", "2n", 0.3452, 0.5, 0.8928]], "relaxed_in": "r²SCAN", "starting_structure": "a calculated one, made by putting other elements into a structure from the Materials Project or the Crystallography Open Database and relaxing it with the learned potential PET-OMat"}, "values": {"plasma_frequency_eV": 2.83, "rms_fermi_velocity_1e5_m_per_s": 3.22, "resistivity_times_mean_free_path_1e-16_ohm_m2": 21.6, "lowest_plasma_frequency_eV": 1.85, "highest_plasma_frequency_eV": 3.27, "resistivity_times_mean_free_path_along_best_axis_1e-16_ohm_m2": 16.8, "resistivity_times_mean_free_path_along_worst_axis_1e-16_ohm_m2": 42.3}, "ground_state": {"method": "r²SCAN", "program": "dft", "energy_above_hull_meV_per_atom": 0, "magnetic_order": "none"}, "notes_on_the_results": {"notes": ["The plasma frequency is 3.27 eV along b, 3.14 at 13° from the normal to the ab plane and 1.85 at 13° from a, with a root mean square of 2.83. On their own k-mesh, these sums have 0.71 states per eV and atom at the Fermi level.", "The resistivity times λ is 16.8 × 10⁻¹⁶ Ω m² at 14° from the normal to the ab plane, 18.0 along b and 42.3 at 14° from a, with a harmonic mean of 21.6."]}, "run_times": {"this_property": ["r²SCAN single point with band energies, 8 runs (9 atoms, 216 k-points): from 11 s (bands at 100 k-points) to 23 s (bands at 980 k-points) on 16 vCPUs (AMD EPYC), summing to 2.3 min.", "BoltzTraP2, band interpolation and Boltzmann transport, 4 runs (9 atoms): from 4 s (8 bands, 704 irreducible k-points) to 17 s (8 bands, 1,960 irreducible k-points) on 4 vCPUs (Intel Xeon), summing to 31 s.", "Together these used 39 vCPU-minutes."]}}